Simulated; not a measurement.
{"formula": "TiSe2", "space_group": "P-3m1", "property": "relaxed structure and ground state", "method": {"name": "revPBE+D3", "program": "dft", "in_general": "The crystal is relaxed with density functional theory in a plane-wave PAW code, using revPBE+D3, with spin. That is revPBE, a GGA functional, with the D3(BJ) correction for dispersion forces. DFT starts from a learned potential's guess (PET-MAD or PET-OMat) where that lies near the starting structure, and from the starting structure too where the guess goes far. A few collinear magnetic orders are tried wherever a moment survives, and the relaxation keeps the starting symmetry unless such an order lowers it. All this is at 0 K, for perfectly ordered crystals, without zero-point energy, spin–orbit coupling or a Hubbard U."}, "structure": {"cell": {"a": 3.453, "c": 5.727}, "sites": [["Ti", "1a", 0, 0, 0], ["Se", "2d", "1/3", "2/3", 0.2721]], "relaxed_in": "revPBE+D3", "starting_structure": "a measured one from the Crystallography Open Database", "before_relaxation": {"space_group": "P-3m1", "cell": {"a": 3.548, "c": 5.998}, "sites": [["Ti", "1a", 0, 0, 0], ["Se", "2d", "1/3", "2/3", 0.25]]}}, "values": {"volume_Å3_per_atom": 19.71, "density_g_per_cm3": 5.78, "formation_energy_eV_per_atom": -1.119, "band_gap_eV": 0.0, "magnetic_order": "none"}, "measured": ["Measured at an unlisted temperature: a = 3.548 Å and c = 5.998 Å (Angewandte Chemie (German Edition) 60, 68, 1948; COD 1537860). The relaxed volume is 9.6% smaller. In the measured cell, the relaxed fractional coordinates put every atom within 0.14 Å of its measured place."], "notes_on_the_results": {"notes": ["Relaxed TiSe₂: space group P-3m1, 3 atoms in the primitive cell, 19.71 Å³ per atom, 5.78 g/cm³", "Neighbours: Ti has 6 Se at 2.53 Å [TiSe₆ octahedron, angles 86 to 94°]. Se has 3 Ti at 2.53 Å. The shortest Ti–Ti distance is 3.45 Å.", "The strongest bonds, judged by their lengths, form layers, and the shortest contact between those is Se–Se at 3.29 Å.", "Formation energy: −1.119 eV per atom, from ω-Ti (space group P6/mmm; revPBE+D3 puts this form 19 meV per atom lower than hcp Ti) and trigonal Se (space group P3_121).", "Magnetism: no moments. No lower state came from starting with parallel spins.", "Band gap (revPBE+D3): none, so it is a metal. The density of states at the Fermi level, averaged over about 0.1 eV, is 0.33 per eV per atom."]}, "run_times": {"this_calculation": ["revPBE+D3 single point, 4 runs (3 atoms): from 2 s (196 k-points, spin-polarised) to 7 s (600 k-points, spin-polarised, light settings) on 4 vCPUs (AMD EPYC), summing to 14 s.", "revPBE+D3 relaxation, 2 runs (3 atoms): 12 s (847 k-points, 5 steps) and 20 s (648 k-points, 10 steps) on 4 vCPUs (AMD EPYC).", "revPBE+D3 relaxation (3 atoms, 4,356 k-points, 5 steps): 11 s on 16 vCPUs (AMD EPYC).", "revPBE+D3 single point with band energies (3 atoms, 972 k-points, bands at 348 k-points): 6 s on 4 vCPUs (AMD EPYC).", "s-dftd3, D3 dispersion energies at several volumes (3 atoms): 1 s on 4 vCPUs (AMD EPYC).", "Together these used 6.5 vCPU-minutes."]}}